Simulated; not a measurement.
{"material": "amorphous SiO₂/largely crystalline HfO₂ with an oxide layer of 50% Ba and 50% V", "family": "dipole layers between amorphous silica and largely crystalline hafnia", "design": {"dopant": "Ba", "codopant": "V", "share": 50}, "added_cations_1e14_per_cm2": {"Ba": 3.63, "V": 3.63}, "method": "Learned potentials made this structure. NEP89 quenched the two films, and PET-MAD relaxed them, and then, with every mass set to 25 u, melted the middle of the stack at 5000 K, held it at 3200 K for 4.5 ps, cooled it to 1400 K in 9 ps and then to 100 K, and relaxed it. r²SCAN at 500 eV (PAW, Γ point, dipole correction) then relaxed it for up to 12 steps, towards 0.12 eV/Å. Atoms tagged 0 stayed where the potentials put them, and those tagged 2 moved as one body. The undoped stacks' and crystalline oxides' values were calculated beforehand in the DFT code, with the same PAW files. A threshold shift is the vacuum step of a blank, which is the same stack with a layer of HfO₂, less this stack's.", "check_against_measurements": "This method missed its check: for six elements, differences between mean shifts were 0.32 V off, where 0.25 was allowed and predicting no change gives 0.44. That supports a large change's direction, and not its size. The other quantities are unchecked. No measured shift was compared for Ba. No measured shift was compared for V.", "limits": "There is no silicon channel, gate metal or fixed charge, and the layer was put at the interface by hand. The potentials have no explicit long-range electrostatics. PET-MAD's energies favour large dipoles more than r²SCAN's do, so it probably exaggerates differences between layers. The slab's free faces can set its gap. The melt's height is fixed by an assumed volume for each oxide, which the added thickness mostly repeats.", "note": "This is one small glass. Its step scatters from glass to glass by 0.6 to 1.2 V, depending on the layer, so only the mean of many is a prediction. A state's shares are as the DFT code divides it among the atoms, and another division would give other shares.", "zero_of_the_shifts": "The blank only adds HfO₂ to HfO₂, which should shift nothing, yet its vacuum step lies 0.26 ± 0.05 V from that of the stack with no layer, for an unknown cause. So the zero of these shifts is unsure by about that much, and those from the blank were mostly more negative than the measured ones.", "threshold_shift_of_all_cells_V": {"mean": -0.621, "standard_error": 0.083, "cells": 127, "mean_from_the_stack_with_no_layer": -0.362}, "r2SCAN": {"vacuum_step_hafnia_less_silica_eV": -0.715, "slab_gap_eV": 2.922, "highest_filled_state_shares": {"Si": 0.0, "O": 0.95, "Hf": 0.04, "V": 0.0, "Ba": 0.0}, "lowest_empty_state_shares": {"Si": 0.0, "O": 0.27, "Hf": 0.01, "V": 0.71, "Ba": 0.01}, "threshold_shift_V": -0.69, "largest_force_left_eV_per_angstrom": 0.113, "dopants": {"Ba": {"effective_coordination_number": 4.73, "oxygen_bond_angstrom": 2.68, "share_of_its_oxygens_on_Si": 0.37, "share_of_its_oxygens_on_Hf": 0.42}, "V": {"effective_coordination_number": 3.81, "oxygen_bond_angstrom": 1.706, "share_of_its_oxygens_on_Si": 0.0, "share_of_its_oxygens_on_Hf": 0.5}}, "Si_O_Si_bridges": 48, "oxygens_on_one_Si": 1, "O_O_bonds": 0}, "structure_from_the_learned_potentials": {"cell_angstrom": [10.5, 10.5, 30.0], "elements": "Si O Si O O Si Si O Si O O O O Si O Si O O O O Si O Si O O Si Si Si O O O O Si O O Si O O O Si O O O Si O Si O O O O O O O Si Si O O O O O O O Si Si Si O Si O O Si O O O Hf O O O Hf Hf O Hf O O O O O O O O O O Hf O O O Hf O O O Hf O O O O O Hf O O O Hf O Hf O Hf Hf O Hf O O O O O Hf Hf O Hf Hf O O O Hf O Hf Hf O O Hf O O O Hf O Hf Hf O O O O O O V O O V Ba V Ba O O V O O Ba Ba O O", "tags": "0000110001101111111110100001111010101101010011010100110011100000000011001221112122121221222111111121221122212212212212111222111122122112212221111111111111111111111111", "positions_angstrom": [[4.75, 7.036, 8.761], [2.42, 5.132, 6.015], [0.911, 1.338, 6.28], [9.968, 1.146, 5.511], [6.682, 0.09, 12.541], [7.341, 5.638, 9.401], [4.015, 5.354, 6.393], [6.361, 6.863, 8.971], [9.177, 10.267, 5.944], [10.246, 8.363, 9.928], [4.535, 1.391, 11.763], [8.077, 5.046, 8.114], [3.396, 6.752, 12.287], [3.62, 0.438, 10.772], [6.427, 4.569, 10.243], [10.459, 8.458, 11.551], [3.013, 4.928, 10.359], [0.706, 6.855, 14.814], [4.361, 0.644, 9.329], [2.318, 8.398, 9.577], [1.667, 4.748, 9.467], [4.184, 5.686, 8.002], [2.962, 7.971, 11.095], [8.884, 2.545, 8.226], [4.571, 6.675, 5.605], [6.017, 2.934, 6.368], [1.333, 4.062, 6.609], [6.231, 1.338, 11.698], [1.437, 7.929, 11.849], [1.554, 4.722, 16.446], [3.674, 9.45, 11.529], [9.097, 10.41, 7.584], [0.608, 3.815, 12.007], [2.568, 8.235, 5.624], [2.031, 0.846, 10.835], [8.727, 3.839, 7.252], [10.45, 10.028, 12.083], [6.73, 1.254, 10.103], [7.56, 3.459, 6.163], [8.835, 5.941, 11.993], [10.188, 4.301, 6.615], [6.707, 2.827, 12.229], [1.618, 2.688, 5.774], [0.97, 7.788, 8.977], [1.017, 6.171, 9.098], [0.454, 0.888, 11.3], [4.386, 8.223, 7.701], [0.334, 2.211, 12.306], [6.209, 0.022, 7.62], [9.917, 0.955, 10.053], [0.701, 8.116, 7.442], [10.209, 9.089, 5.424], [0.637, 3.914, 10.399], [3.302, 5.171, 11.952], [6.171, 10.5, 5.99], [0.667, 1.459, 7.88], [8.571, 6.03, 10.391], [2.047, 4.319, 12.652], [4.361, 7.381, 10.27], [5.818, 1.536, 5.528], [7.659, 10.104, 5.414], [1.819, 3.884, 8.13], [4.148, 8.184, 6.078], [5.887, 1.155, 8.729], [1.2, 8.951, 6.138], [4.926, 4.071, 5.975], [9.696, 1.158, 8.47], [5.078, 9.391, 5.488], [9.891, 4.8, 12.485], [6.296, 4.343, 11.849], [1.77, 10.483, 6.15], [5.759, 2.565, 7.938], [6.702, 7.73, 20.95], [4.3, 2.523, 24.162], [0.299, 9.526, 22.574], [9.406, 4.229, 20.721], [6.458, 2.544, 18.808], [5.393, 9.542, 20.503], [6.966, 7.773, 23.059], [1.778, 9.582, 18.921], [4.302, 6.022, 24.161], [3.156, 0.774, 24.584], [9.363, 9.633, 18.767], [5.599, 7.771, 24.531], [1.368, 5.922, 19.097], [0.302, 6.025, 22.573], [5.55, 9.525, 22.575], [5.682, 2.525, 15.858], [0.347, 4.273, 24.528], [8.076, 2.523, 22.77], [8.078, 6.023, 22.768], [2.655, 4.286, 19.355], [6.763, 9.491, 19.052], [9.124, 6.01, 19.067], [1.286, 2.615, 18.836], [5.279, 6.044, 20.403], [7.465, 0.867, 17.123], [1.436, 0.839, 20.88], [8.406, 4.273, 24.581], [10.5, 6.039, 20.525], [5.547, 2.524, 22.575], [3.158, 7.774, 24.583], [4.588, 0.643, 17.349], [1.49, 7.794, 20.854], [0.296, 2.522, 22.571], [9.551, 2.522, 24.158], [3.155, 4.274, 24.586], [4.202, 7.933, 20.335], [5.597, 4.272, 24.531], [9.554, 9.522, 24.162], [6.692, 0.857, 20.889], [9.551, 6.022, 24.159], [0.35, 0.774, 24.53], [7.956, 4.35, 19.23], [1.715, 4.273, 23.058], [2.828, 9.524, 22.771], [2.638, 0.988, 18.481], [5.55, 6.022, 22.574], [4.122, 4.246, 20.791], [9.476, 7.896, 20.659], [1.426, 4.193, 20.97], [8.408, 0.775, 24.586], [4.302, 9.523, 24.16], [6.965, 0.773, 23.06], [6.652, 6.095, 18.964], [0.266, 9.604, 20.413], [8.02, 7.78, 19.248], [6.644, 4.23, 20.834], [2.825, 2.524, 22.773], [2.829, 6.022, 22.771], [5.16, 2.49, 20.426], [5.598, 0.775, 24.533], [1.714, 0.772, 23.056], [2.612, 7.593, 19.021], [1.84, 0.935, 16.666], [8.077, 9.524, 22.778], [1.716, 7.773, 23.057], [3.82, 2.721, 18.779], [8.408, 7.77, 24.585], [0.349, 7.774, 24.529], [6.964, 4.273, 23.057], [9.427, 0.738, 20.71], [8.024, 0.693, 19.237], [0.03, 2.485, 20.477], [7.309, 5.497, 12.528], [6.105, 6.743, 15.864], [8.557, 6.112, 14.916], [1.64, 7.506, 17.141], [8.369, 7.584, 17.14], [4.171, 8.206, 17.506], [7.768, 6.175, 16.305], [9.307, 7.503, 12.313], [8.051, 4.618, 17.085], [1.788, 6.309, 15.892], [3.78, 0.989, 14.832], [4.633, 7.684, 15.988], [10.289, 2.979, 16.578], [9.05, 2.514, 18.878], [3.481, 6.557, 15.328], [5.956, 1.688, 17.235], [4.766, 4.57, 12.356], [3.845, 5.883, 18.9], [10.404, 9.122, 16.387], [5.992, 8.22, 12.673], [4.197, 0.616, 20.145], [4.718, 8.98, 14.906]]}, "structure_after_r2SCAN": {"cell_angstrom": [10.5, 10.5, 30.0], "elements": "Si O Si O O Si Si O Si O O O O Si O Si O O O O Si O Si O O Si Si Si O O O O Si O O Si O O O Si O O O Si O Si O O O O O O O Si Si O O O O O O O Si Si Si O Si O O Si O O O Hf O O O Hf Hf O Hf O O O O O O O O O O Hf O O O Hf O O O Hf O O O O O Hf O O O Hf O Hf O Hf Hf O Hf O O O O O Hf Hf O Hf Hf O O O Hf O Hf Hf O O Hf O O O Hf O Hf Hf O O O O O O V O O V Ba V Ba O O V O O Ba Ba O O", "tags": "0000110001101111111110100001111010101101010011010100110011100000000011001221112122121221222111111121221122212212212212111222111122122112212221111111111111111111111111", "positions_angstrom": [[4.75, 7.036, 8.761], [2.42, 5.132, 6.015], [0.911, 1.338, 6.28], [9.968, 1.146, 5.511], [6.715, 0.154, 12.544], [7.347, 5.642, 9.408], [4.015, 5.354, 6.393], [6.361, 6.863, 8.971], [9.177, 10.267, 5.944], [10.264, 8.409, 9.912], [4.557, 1.419, 11.724], [8.077, 5.046, 8.114], [3.362, 6.753, 12.24], [3.625, 0.464, 10.753], [6.4, 4.582, 10.22], [10.464, 8.495, 11.537], [2.993, 4.929, 10.332], [0.751, 7.262, 14.518], [4.359, 0.66, 9.31], [2.338, 8.371, 9.548], [1.642, 4.752, 9.458], [4.184, 5.686, 8.002], [2.972, 7.994, 11.081], [8.884, 2.545, 8.226], [4.571, 6.675, 5.605], [6.017, 2.934, 6.368], [1.333, 4.062, 6.609], [6.254, 1.37, 11.671], [1.453, 8.008, 11.824], [1.46, 5.01, 16.031], [3.687, 9.479, 11.49], [9.097, 10.41, 7.584], [0.583, 3.836, 11.986], [2.568, 8.235, 5.624], [2.033, 0.875, 10.835], [8.727, 3.839, 7.252], [10.449, 10.063, 12.084], [6.748, 1.242, 10.084], [7.56, 3.459, 6.163], [8.805, 5.969, 12.049], [10.188, 4.301, 6.615], [6.717, 2.854, 12.188], [1.618, 2.688, 5.774], [0.97, 7.788, 8.977], [0.982, 6.172, 9.1], [0.453, 0.916, 11.295], [4.386, 8.223, 7.701], [0.328, 2.233, 12.307], [6.209, 0.022, 7.62], [9.916, 0.973, 10.053], [0.701, 8.116, 7.442], [10.209, 9.089, 5.424], [0.608, 3.916, 10.381], [3.282, 5.176, 11.921], [6.171, 10.5, 5.99], [0.667, 1.459, 7.88], [8.553, 6.028, 10.425], [2.016, 4.347, 12.624], [4.385, 7.407, 10.267], [5.818, 1.536, 5.528], [7.659, 10.104, 5.414], [1.819, 3.884, 8.13], [4.148, 8.184, 6.078], [5.887, 1.155, 8.729], [1.2, 8.951, 6.138], [4.926, 4.071, 5.975], [9.696, 1.158, 8.47], [5.078, 9.391, 5.488], [9.872, 4.808, 12.479], [6.269, 4.36, 11.826], [1.77, 10.483, 6.15], [5.759, 2.565, 7.938], [6.944, 7.936, 20.596], [4.543, 2.733, 23.812], [0.543, 9.737, 22.224], [9.637, 4.448, 20.38], [6.685, 2.751, 18.434], [5.632, 9.743, 20.158], [7.209, 7.983, 22.709], [2.02, 9.768, 18.633], [4.545, 6.232, 23.811], [3.4, 0.984, 24.234], [9.596, 9.813, 18.437], [5.842, 7.982, 24.181], [1.612, 6.11, 18.757], [0.545, 6.235, 22.223], [5.793, 9.736, 22.225], [5.932, 2.652, 15.474], [0.59, 4.483, 24.178], [8.319, 2.733, 22.42], [8.321, 6.234, 22.418], [2.91, 4.496, 19.046], [7.001, 9.696, 18.705], [9.37, 6.222, 18.709], [1.506, 2.862, 18.492], [5.516, 6.26, 20.053], [7.794, 1.065, 16.781], [1.698, 1.075, 20.469], [8.649, 4.483, 24.231], [10.738, 6.244, 20.179], [5.79, 2.734, 22.225], [3.401, 7.984, 24.233], [4.898, 0.835, 17.073], [1.722, 7.984, 20.521], [0.54, 2.732, 22.221], [9.794, 2.732, 23.808], [3.398, 4.484, 24.236], [4.438, 8.141, 19.985], [5.84, 4.482, 24.181], [9.797, 9.732, 23.812], [6.936, 1.069, 20.538], [9.794, 6.232, 23.809], [0.593, 0.984, 24.18], [8.197, 4.56, 18.89], [1.958, 4.484, 22.708], [3.071, 9.734, 22.421], [2.832, 1.203, 18.276], [5.793, 6.233, 22.224], [4.373, 4.466, 20.466], [9.713, 8.095, 20.32], [1.66, 4.401, 20.634], [8.651, 0.985, 24.236], [4.545, 9.734, 23.81], [7.208, 0.983, 22.71], [6.891, 6.295, 18.616], [0.496, 9.791, 20.071], [8.256, 7.981, 18.907], [6.886, 4.423, 20.48], [3.068, 2.734, 22.423], [3.072, 6.232, 22.421], [5.414, 2.705, 20.083], [5.841, 0.985, 24.183], [1.957, 0.983, 22.706], [2.824, 7.792, 18.69], [2.057, 1.096, 16.433], [8.32, 9.734, 22.428], [1.96, 7.983, 22.707], [4.045, 2.913, 18.486], [8.651, 7.981, 24.235], [0.592, 7.985, 24.18], [7.207, 4.483, 22.707], [9.679, 0.935, 20.368], [8.268, 0.882, 18.909], [0.258, 2.706, 20.136], [7.26, 5.508, 12.508], [6.197, 6.79, 15.629], [8.61, 6.307, 14.539], [1.703, 7.761, 16.863], [8.522, 7.766, 16.779], [4.309, 8.426, 17.2], [7.915, 6.341, 15.99], [9.302, 7.549, 12.256], [8.269, 4.797, 16.744], [1.79, 6.596, 15.586], [3.992, 1.018, 14.63], [4.751, 7.773, 15.728], [10.478, 3.057, 16.259], [9.279, 2.718, 18.559], [3.536, 6.703, 15.113], [6.253, 1.863, 16.868], [4.732, 4.553, 12.321], [4.089, 6.086, 18.551], [10.511, 9.418, 16.02], [6.118, 8.253, 12.464], [4.436, 0.814, 19.828], [4.878, 9.026, 14.609]]}, "run_times": ["melt and quench of 2 cells with the learned potential PET-MAD, 64 runs (166 atoms): 2,913 to 5,235 s each on 4 vCPUs (AMD EPYC, Intel Xeon).", "r²SCAN relaxation, 128 runs (166 atoms): 122 to 1,188 s each on 16 vCPUs (AMD EPYC, Intel Xeon).", "HSE06 single point, 4 runs (166 atoms): 581 to 1,053 s each on 16 vCPUs (AMD EPYC)."]}